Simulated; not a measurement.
{"formula": "MgIr4Si6", "space_group": "I-42m", "property": "optical response and colour of a metal", "method": {"name": "r²SCAN", "program": "dft", "known_error": "In our tests on 21 metals, its reflectance near 633 nm missed the measured one by 4 percentage points in the median, but by 19 to 28 in copper, TiN and AuAl₂, and in an earlier test by 38 in VN."}, "notes": ["The spectrum is that of independent particles, without local fields or spin–orbit coupling. The free electrons' damping isn't calculated, but taken as 0.1 eV. The transitions between bands are smeared by 0.1 eV, and their lifetimes, which would smooth peaks and dips, are left out.", "A reflectance is a flat surface's at normal incidence, and the colour is that of its mirror reflection in daylight. They and ε are means over polarisations. The film is free-standing and has that mean ε, and the sunlight is AM1.5G. The sphere is far smaller than the wavelength, and a value for a range is a mean over photon energy. The dip is the lowest clear local minimum from 390 to 750 nm, and its place is only rough.", "The lowest plasmon is taken as the first energy at which ε₁ rises through zero with an ε₂ under 2, or under 5 if that zero is sharp. The strongest peak of energy loss can lie far higher. Over 8 eV ε₁ often grazes zero, so the plasmon can be many eV wide, and another zero could have counted. Its energy hasn't been tested against measurement."], "structure": {"cell": {"a": 6.312, "c": 8.802}, "sites": [["Mg", "2a", 0, 0, 0], ["Ir", "8i", 0.1925, 0.1925, 0.4161], ["Si", "4c", 0, 0.5, 0], ["Si", "8i", 0.1561, 0.1561, 0.7012]], "relaxed_in": "r²SCAN", "starting_structure": "a guess, made by putting other elements into a known structure and scaling its cell"}, "values": {"unscreened_plasma_energy_of_free_electrons_eV": 3.22, "least_unscreened_plasma_energy_over_polarisations_eV": 1.69, "polarisation_of_plasmon_and_onset": "across c", "lowest_plasmon_eV": 21.25, "interband_onset_eV": null, "reflectance_percent": {"450 nm": 35, "550 nm": 34, "633 nm": 34, "650 nm": 33}, "permittivity_at_633_nm": {"ε1": 9.4, "ε2": 7.9}, "dip_in_reflectance": {"wavelength_nm": 670, "reflectance_percent": 33}, "interband_ε2": {"0.5 eV": 14, "0.75 eV": 17, "1 eV": 16, "1.25 eV": 9.7, "1.5 eV": 8.5, "2 eV": 7.9, "3 eV": 8.3, "5 eV": 13}, "colour_CIELAB": {"L*": 65, "a*": -1, "b*": -1, "C*": 1}, "sunlight_absorbed_by_an_opaque_piece_percent": 59, "daylight_through_a_10_nm_film_percent": 44, "width_of_hyperbolic_range_eV": 0.0, "absorption_of_a_small_sphere_in_water_um2_per_um3": {"400 to 700 nm": 8.4, "700 to 1350 nm": 7.4}, "mean_interband_ε2_from_800_to_2500_nm": 13}, "ground_state": {"method": "r²SCAN", "program": "dft", "energy_above_hull_meV_per_atom": 74, "magnetic_order": "none"}, "notes_on_the_results": {"notes": ["The free electrons' plasma energy is 3.22 eV (3.8 across c and 1.7 along c). The plasmon is given for light polarised across c, where the crystal conducts best. That polarisation's ε₁ first rises through zero at 1.39 eV, but with an ε₂ of 9.8 that is too damped to count as a plasmon. The lowest zero that is sharp, or has little loss, is the plasmon at 21.25 eV.", "Up to 8 eV, the mean ε₂ of the transitions between bands has local peaks of 18 at 0.8 eV and 18 at 4.6 eV. For light polarised across c, the ε₂ of the transitions between bands is already over 1 at 0.3 eV, the lowest energy that is looked at, so no onset is given. A clear window, in which it stays under 1 just above the plasmon, is looked for only where the plasmon lies under 5 eV.", "At 633 nm, depending on the polarisation, it reflects 31% across c and 39% along c, a contrast of 8 points.", "Between 0.5 and 5 eV, a small sphere of it in water absorbs with its most prominent peak at 1.46 eV, where its cross-section for each volume is 9.9 μm² per μm³ and ε is 1.2 + 9.0i for the polarisation that absorbs most. By 5 eV that cross-section has risen further, to 40. The sphere's plasmon needs ε₁ near −3.5 and a small ε₂.", "From 0.40 eV to 1.39 eV, ε₁ is negative for one polarisation and positive for another, and that is the widest of several such stretches. But to count as hyperbolic it has to be larger in size than ε₂ in both, and no such range is 0.05 eV wide. Within that stretch it comes nearest at 0.44 eV, where ε is −32 + 34i across c and 3.3 + 3.2i along c."]}, "run_times": {"this_property": ["r²SCAN single point with independent-particle optics (11 atoms, 7×7×7 k-mesh, 125 bands, k·p interpolation between the k-points): 84 s on 4 vCPUs (AMD EPYC)."]}}